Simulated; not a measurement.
{"fragment": "CH2CH2OH", "formula": "C2H5O", "face": "Cu(111)", "about": "Part of a network of reactions for the thermal atomic layer deposition of Cu on itself. The slab was cut from the crystal at rev-vdW-DF2's lattice (a = 3.608 Å), and is 6.2 Å thick, with its lowest 50% of atoms held. In rev-vdW-DF2's tests of this slab with Cl, CO and an adatom, a finer k-mesh than the energies' moved an energy of adsorption by up to 0.02 eV (1.4%), a wider cell (where the site was the same) by 0.03 eV (2.2%), and more held layers by 0.04 eV (3.0%), where the percentages are of those energies' mean size.", "method": "Plane-wave PAW DFT. rev-vdW-DF2 made the structures and vibrations, from starts that learned potentials proposed, and r²SCAN+rVV10, optB88-vdW and RPBE are single points on those structures. optB88-vdW is close kin to rev-vdW-DF2, so their agreement shows little, and RPBE has no dispersion, so it binds large fragments too weakly. A star marks what is adsorbed. Each fragment is alone in its cell on a clean face, where a film that grows is crowded and rough. Energies are electronic, with no zero-point energy unless they say so. The slab is Cu64, with its lowest 32 atoms held, in a cell of 0.90 nm² by 22.5 Å, with a dipole correction. Its k-mesh is 2×2 shifted for structures and 4×4 shifted for energies, which are extrapolated from a Gaussian smearing of 0.2 eV. Each energy had a search for lower electronic states. rev-vdW-DF2's also tested for a magnet, and the other methods have spin only where it found one. Free molecules and solids were relaxed in rev-vdW-DF2 too, in cells and meshes of their own, and each method has one cutoff for them and the slab. Atoms count as bonded within 1.22 times the sum of their covalent radii plus 0.1 Å, and hollows of different stacking aren't told apart. Wavenumbers are with the slab held still, so by the reduced mass the stretch of a bond to one of its atoms is too low, by up to about half where that atom is much the lighter.", "search": "The learned potential PET-MAD relaxed 112 starts, which were made by docking it at random sites. It then tried 64 changes to the lowest. Another learned potential relaxed 144 more starts. DFT relaxed 5 of the proposed structures.", "known_errors": ["Against 9 binding energies of H, O and small molecules on Ru, Rh and Ir, derived from measurements, the mean absolute error was 0.33 eV (29% of the mean size) in rev-vdW-DF2, 0.49 (43%) in r²SCAN+rVV10, 0.33 (29%) in optB88-vdW and 0.29 (25%) in RPBE. In rev-vdW-DF2, all of them were too strong. RPBE's error is mostly that of NH₃ and two alkanes, which it binds too weakly or not at all. In rev-vdW-DF2, 7 differences between them of over 0.2 eV (0.61 on average) were 25% off, and 100% had the right sign. So rev-vdW-DF2 missed our pass mark (0.2 eV and 25%, with differences under 50% off and 85% right in sign). Trends between faces are barely tested. No measured case had a halogen, a precursor or a large ligand, or was on Mo or a compound.", "A random 75 early fragments were searched again, about three times as hard and from another seed. In rev-vdW-DF2 that found a state over 0.1 eV lower (3% of a mean formation energy) in 6 of them, by at most 0.8 eV. The larger ones among them had had about 50 to 65 starts on PET-MAD, where later ones have 112."], "first_starts_that_became_something_else_on_PET-MAD": {"C2H4* + OH*": 4}, "formation_energy_eV": {"reaction": "2 CH4(g) + H2O(g) → CH2CH2OH* + 2.5 H2(g)", "rev-vdW-DF2": 2.17, "r²SCAN+rVV10": 2.16, "optB88-vdW": 2.1, "RPBE": 3.24, "range": "1.14 eV, 47% of their mean size (0.07 eV without RPBE)", "signs": "agree"}, "in_rev-vdW-DF2": {"bonded": "C to 1 Cu; O to 1 Cu", "bonds_to_the_slab_Å": {"C1–Cu(s)": [2.02], "O7–Cu(s)": [2.14]}, "own_bonds_Å": {"C1–H2": 1.1, "C1–H3": 1.1, "C1–C4": 1.5, "C4–H5": 1.1, "C4–H6": 1.11, "C4–O7": 1.46, "O7–H8": 0.98}, "bader_charge_e": -0.24, "bader_charges_e": {"C1": -0.18, "H2": -0.0, "H3": 0.01, "C4": 0.43, "H5": 0.0, "H6": 0.01, "O7": -1.05, "H8": 0.55}, "work_function_eV": {"clean": 5.02, "with_it": 4.24}, "d_band_centre_of_the_bonded_atoms_when_clean_eV": -2.44, "largest_move_of_a_slab_atom_Å": 0.17, "wavenumbers_cm-1": "53 68 87 194 212 353 399 467 623 842 909 998 1019 1112 1191 1238 1354 1392 1440 2879 2917 2946 2994 3614", "structure_Å": "C1 0.00 0.00 2.19; H2 0.13 1.04 2.51; H3 0.89 -0.56 2.51; C4 -1.23 -0.61 2.80; H5 -1.25 -1.71 2.65; H6 -1.28 -0.40 3.89; O7 -2.43 -0.02 2.21; H8 -3.22 -0.42 2.61; Cu(s) 0.04 -0.06 0.17; Cu(s) -2.55 -0.07 0.07"}, "run_times": ["a search for a fragment's poses with the learned potential PET-MAD (72 atoms): 333 s on 16 vCPUs (AMD EPYC).", "relaxations with a learned potential, and not DFT (72 atoms): 15 s on one shared H100.", "rev-vdW-DF2 relaxation of a slab, 6 runs (64 to 72 atoms): 33 to 223 s each on 16 vCPUs (AMD EPYC, Intel Xeon).", "rev-vdW-DF2 single point on a slab, with a search for lower electronic states, 3 runs (64 to 72 atoms): 61 to 539 s each on 16 vCPUs (AMD EPYC, Intel Xeon).", "r²SCAN+rVV10 single point on a slab, with a search for lower electronic states, 2 runs (64 to 72 atoms): 156 to 612 s each on 16 vCPUs (AMD EPYC, Intel Xeon).", "optB88-vdW single point on a slab, with a search for lower electronic states, 2 runs (64 to 72 atoms): 51 to 222 s each on 16 vCPUs (AMD EPYC, Intel Xeon).", "RPBE single point on a slab, with a search for lower electronic states, 2 runs (64 to 72 atoms): 42 to 118 s each on 16 vCPUs (AMD EPYC, Intel Xeon).", "rev-vdW-DF2 force constants of an adsorbate by finite differences in the DFT code, 2 runs (72 atoms): 595 to 599 s each on 16 vCPUs (Intel Xeon)."]}